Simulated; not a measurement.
{"conductor": "CoSi (B20)", "space_group": "P2_13 (198)", "shape": "a free-standing (111) film whose faces are the two unlike sides of one cut, with the upper ending in Co that, as cut, lies 0.71 Å above the next layer, of Si", "atoms_in_the_bare_cut's_repeat": "Co12Si12", "cover_on_the_upper_face": "Cl", "nominal_thickness_nm_at_r²SCAN's_lattice": 0.76, "series": ["The (111) films of CoSi (B20) whose faces are the two unlike sides of one cut, with the upper ending in Co that, as cut, lies 0.71 Å above the next layer, of Si, with Cl on the upper face", "Covers on the 0.76 nm (111) film of CoSi (B20) whose faces are the two unlike sides of one cut, with the upper ending in Co that, as cut, lies 0.71 Å above the next layer, of Si"], "about": "The ballistic conductance counts the channels that are open along the current, with the atoms at rest. It's the most that this perfect periodic structure could pass, with ideal contacts, and isn't a resistivity: a real line conducts far less once it's longer than a mean free path, and roughness can scatter its surface's states most.", "method": "Plane-wave PAW DFT in VASP, in r²SCAN, PBEsol and RPBE, at 450 eV, with the datasets Si, Cl and Co, about 13 Å of vacuum and no dipole correction. The structure is r²SCAN's, and in PBEsol and RPBE it's scaled evenly to that method's own bulk volume, without being relaxed again. The self-consistent run, which gives the work function, has a Gaussian smearing of 0.06 eV, and k-points that span 60 Å or more. In its fixed potential we took the bands and their slopes at 202 k-points in r²SCAN. Our own script then continued each level linearly across its cell of that mesh, found the chemical potential at 300 K, and averaged the number of open channels over the electrons' energies. The bulk's values are calculated likewise, along the same direction. The nominal thickness is that of a layer that holds the conductor's atoms at the bulk's mean volume for an atom. The adsorption energy is over the bare film and half of a molecule of Cl2, at 0 K and with no zero-point energy, so a negative one binds. 1 fΩ m² is 10⁻¹⁵ Ω m², and one quantum is 77.5 µS.", "structure_found_by": "It's a flat cut through the crystal. It keeps r²SCAN's bulk lattice along its plane, in the shortest repeat. PBEsol relaxed all its atoms, both as cut and from a shaken start with no symmetry. The shaken one ended no lower, to within 8 meV, so r²SCAN then relaxed the other. Longer repeats and other packings weren't searched, so it needn't be the lowest form, and a real film might reconstruct or break up. One Cl atom in each repeat was then set on the upper face at 6 places in turn, and the whole film was shaken and relaxed in PBEsol. Those ended up to 1.18 eV apart, and r²SCAN relaxed the lowest, in any symmetry that it nearly had and that cost it no energy. It did the same for the next that was over 0.02 eV higher, and this is the lower of the two. Other coverages, other orders and starts beneath the face weren't tried. The cover has one atom in each repeat of the bare film, or 3.0 per nm². It's perfectly ordered, so it changes the bands but scatters nothing. Its atoms lie 6.2 Å apart, in rows that are 5.4 Å apart and run at 60° to [10-1] and 30° to [1-21]. r²SCAN's relaxation has 0.1 eV of smearing, and k-points that span 40 Å or more. With those it also tried a start with parallel moments and one with mixed signs. The cell is 0.617 eV lower with moments, so it was relaxed again with them, and the other methods start from those. Each method's final run also started from larger moments, whose state is taken, with no further relaxation, if it's over 3 meV lower. Another magnetic order may be lower still. The bare film, with which it's compared, is magnetic.", "tests": "Our sums gave free electrons' exact conductance within 1% in one, two and three dimensions, but they can miscount at a node or a small gap, usually upwards, unless the mesh there is very fine. Several metals' bulk conductances are within about 1% of those that a second code, our DFT code, gave by another method, and CoSi's and CuAl2's within 3%. A finer mesh moved most tested bulks' by at most about 1%. In seven films, of Cu, Ru, Mo, NiAl, MoP, CoSi and NbAs, a cutoff of 600 eV, 5 Å more vacuum, denser k-points or a finer mesh for the bands moved r²SCAN's conductance by at most 1.1%, its excess energy by 0.4% and its work function by 0.03 eV (0.7%). ", "lab_check": "The conductance hasn't been checked against measurements. The work functions missed our check, on 24 clean faces of ten elements, in films of 1.5 nm or more, against Derry, Kern and Worth's recommended values (as arXiv:1902.07811 quotes them). On average r²SCAN's were 0.28 eV (5.9%) off, PBEsol's 0.20 eV (4.2%) and RPBE's 0.41 eV (8.7%), mostly too low, where our mark was 5%. Their changes between faces were 38 to 43% off, against a mark of 35%, though about 89% had the right sign.", "doubts": ["Some of these results are doubtful; see the notes after them."], "results": {"r²SCAN": {"ballistic_conductance_along": {"[10-1]": {"in_quanta_of_2e2_over_h_per_nm_of_width": 1.66, "per_area_of_the_cross_section_per_fOhm_m2": 0.17, "the_bulk's_per_fOhm_m2": 0.0659, "over_the_bulk's": 2.58, "over_the_bare_film's": 0.927, "quanta_with_the_chemical_potential_shifted_by_eV": {"-0.2": 1.54, "-0.1": 1.41, "+0.1": 1.71, "+0.2": 2.49}, "percent_in_the_up_spin": 98, "conductivity_over_the_bulk's_if_all_states_had_one_lifetime": 3.47}, "[1-21]": {"in_quanta_of_2e2_over_h_per_nm_of_width": 1.45, "per_area_of_the_cross_section_per_fOhm_m2": 0.148, "the_bulk's_per_fOhm_m2": 0.0665, "over_the_bulk's": 2.22, "over_the_bare_film's": 0.816, "quanta_with_the_chemical_potential_shifted_by_eV": {"-0.2": 1.68, "-0.1": 1.4, "+0.1": 1.4, "+0.2": 2.05}, "percent_in_the_up_spin": 98, "conductivity_over_the_bulk's_if_all_states_had_one_lifetime": 3.02}}, "density_of_states_at_the_chemical_potential_per_eV_and_atom_of_the_conductor": 0.21, "the_bulk's_density_of_states": 0.141, "mean_of_the_two_faces'_work_functions_eV": 5.06, "adsorption_energy_eV_per_atom": -2.1, "moments_in_the_atoms'_spheres_muB": {"least": -0.04, "most": 1.17, "sum": 9.54}}, "PBEsol": {"lengths_scaled_by": 1.0007, "ballistic_conductance_along": {"[10-1]": {"in_quanta_of_2e2_over_h_per_nm_of_width": 2.81, "per_area_of_the_cross_section_per_fOhm_m2": 0.286, "the_bulk's_per_fOhm_m2": 0.0761, "over_the_bulk's": 3.76, "over_the_bare_film's": 1.02, "quanta_with_the_chemical_potential_shifted_by_eV": {"-0.2": 2.94, "-0.1": 2.9, "+0.1": 2.66, "+0.2": 2.89}, "percent_in_the_up_spin": 38, "conductivity_over_the_bulk's_if_all_states_had_one_lifetime": 2.48}, "[1-21]": {"in_quanta_of_2e2_over_h_per_nm_of_width": 2.61, "per_area_of_the_cross_section_per_fOhm_m2": 0.266, "the_bulk's_per_fOhm_m2": 0.0768, "over_the_bulk's": 3.47, "over_the_bare_film's": 0.936, "quanta_with_the_chemical_potential_shifted_by_eV": {"-0.2": 2.67, "-0.1": 2.91, "+0.1": 2.15, "+0.2": 2.64}, "percent_in_the_up_spin": 30, "conductivity_over_the_bulk's_if_all_states_had_one_lifetime": 1.95}}, "density_of_states_at_the_chemical_potential_per_eV_and_atom_of_the_conductor": 0.766, "the_bulk's_density_of_states": 0.159, "mean_of_the_two_faces'_work_functions_eV": 5.12, "adsorption_energy_eV_per_atom": -1.77, "moments_in_the_atoms'_spheres_muB": {"least": -0.07, "most": 0.52, "sum": 2.74}}, "RPBE": {"lengths_scaled_by": 1.0161, "ballistic_conductance_along": {"[10-1]": {"in_quanta_of_2e2_over_h_per_nm_of_width": 2.47, "per_area_of_the_cross_section_per_fOhm_m2": 0.248, "the_bulk's_per_fOhm_m2": 0.0755, "over_the_bulk's": 3.29, "over_the_bare_film's": 0.926, "quanta_with_the_chemical_potential_shifted_by_eV": {"-0.2": 2.14, "-0.1": 2.06, "+0.1": 3.03, "+0.2": 2.04}, "percent_in_the_up_spin": 55, "conductivity_over_the_bulk's_if_all_states_had_one_lifetime": 2.62}, "[1-21]": {"in_quanta_of_2e2_over_h_per_nm_of_width": 2.49, "per_area_of_the_cross_section_per_fOhm_m2": 0.25, "the_bulk's_per_fOhm_m2": 0.0762, "over_the_bulk's": 3.28, "over_the_bare_film's": 0.939, "quanta_with_the_chemical_potential_shifted_by_eV": {"-0.2": 1.91, "-0.1": 2.06, "+0.1": 3.13, "+0.2": 2.03}, "percent_in_the_up_spin": 47, "conductivity_over_the_bulk's_if_all_states_had_one_lifetime": 2.42}}, "density_of_states_at_the_chemical_potential_per_eV_and_atom_of_the_conductor": 0.62, "the_bulk's_density_of_states": 0.172, "mean_of_the_two_faces'_work_functions_eV": 4.97, "adsorption_energy_eV_per_atom": -1.51, "moments_in_the_atoms'_spheres_muB": {"least": -0.34, "most": 0.72, "sum": 4.37}}, "PBEsol+SOC": {"no_result": "It's magnetic in PBEsol, and we added spin–orbit coupling only where there are no moments."}}, "agreement_on_the_conductance_per_area": {"[10-1]": {"range_across_methods_as_percent_of_their_mean": 50, "it_is": "above the bulk's in every method"}, "[1-21]": {"range_across_methods_as_percent_of_their_mean": 54, "it_is": "above the bulk's in every method"}}, "inside_the_film": {"about": "In r²SCAN. The shares of the conductance along [10-1] weigh each state by its projections on the atoms' spheres, which favour d orbitals.", "layers": 12, "spacings_of_the_top_layers_in_the_bulk_and_here_A": [[0.71, 0.528], [0.764, 0.812], [0.819, 0.852]], "the_cover": {"atoms_per_nm2": 3.0, "height_over_the_conductor's_highest_atom_A": 1.68, "bonds_within_1.25_times_its_shortest_A": {"Si": [2.23], "Co": [2.36]}, "percent_of_the_conductance": 0.7}, "percent_of_the_conductance_by_layer_from_the_top": [["Co", 7.0], ["Si3", 4.6], ["Co3", 18.9], ["Si", 1.5], ["Co", 6.1], ["Si3", 3.1], ["Co3", 24.3], ["Si", 0.8], ["Co", 6.7], ["Si3", 3.7], ["Co3", 20.8], ["Si", 1.7]]}, "structure_in_r²SCAN": {"repeat_A": [[6.199, 0.0, 0.0], [3.0995, 5.3684, 0.0]], "currents'_directions": {"[10-1]": [1.0, 0.0, 0.0], "[1-21]": [0.0, -1.0, 0.0]}, "atoms_A": [["Si", 6.136, 3.555, 7.503], ["Co", 2.421, 0.374, 8.403], ["Co", 4.555, 1.931, 8.415], ["Co", 2.131, 3.002, 8.413], ["Si", 6.676, 1.43, 8.868], ["Si", 7.707, 5.091, 8.855], ["Si", 4.022, 4.152, 8.844], ["Co", 6.132, 3.561, 9.863], ["Si", 3.031, 1.771, 10.046], ["Co", 2.35, 3.97, 10.862], ["Co", 1.45, 0.089, 10.826], ["Co", 5.268, 1.258, 10.868], ["Si", 6.708, 5.022, 11.617], ["Si", 4.582, 3.344, 11.618], ["Si", 7.103, 2.323, 11.616], ["Co", 3.033, 1.774, 12.288], ["Si", -0.062, -0.028, 12.554], ["Co", 5.45, 2.179, 13.433], ["Co", 7.662, 3.642, 13.436], ["Co", 5.263, 4.853, 13.351], ["Si", 3.673, 3.316, 14.259], ["Si", 1.426, 1.496, 14.16], ["Si", 3.969, 0.488, 14.237], ["Co", -0.156, 0.024, 14.747], ["Cl", 3.451, 3.812, 16.422]], "their_moments_muB": [0.02, 0.9, 0.84, 0.86, -0.04, -0.04, -0.04, 0.82, -0.02, 0.67, 0.71, 0.7, -0.02, -0.02, -0.02, 0.81, -0.03, 1.04, 1.17, 0.42, 0.0, -0.02, -0.03, 0.82, 0.03]}, "notes_on_the_results": {"doubts": ["It has moments in r²SCAN, unlike the bulk in these runs. r²SCAN tends to overestimate a metal's moments, so they may be too large or spurious.", "The methods differ by over half on the largest moment, which is part of their spread."]}, "run_times": ["r²SCAN relaxation of a bulk crystal, in VASP, 2 runs (8 atoms): 38 to 70 s each on 16 vCPUs (AMD EPYC).", "r²SCAN bands of a bulk crystal, in VASP (8 atoms): 986 s on 32 vCPUs (Intel Xeon).", "PBEsol relaxation of a bulk crystal, in VASP, 2 runs (8 atoms): 15 to 37 s each on 16 vCPUs (AMD EPYC).", "PBEsol bands of a bulk crystal, in VASP (8 atoms): 560 s on 32 vCPUs (AMD EPYC).", "RPBE relaxation of a bulk crystal, in VASP, 2 runs (8 atoms): 25 to 71 s each on 16 vCPUs (AMD EPYC).", "RPBE bands of a bulk crystal, in VASP (8 atoms): 476 s on 32 vCPUs (Intel Xeon).", "PBEsol bands with spin–orbit coupling of a bulk crystal, in VASP (8 atoms): 2,521 s on 32 vCPUs (AMD EPYC).", "PBEsol relaxation of a film, in VASP, 10 runs (24 to 25 atoms): 179 to 4,937 s each on 32 vCPUs (AMD EPYC, Intel Xeon).", "r²SCAN relaxation of a film, in VASP, 6 runs (24 to 25 atoms): 839 to 5,293 s each on 32 vCPUs (AMD EPYC, Intel Xeon).", "r²SCAN single point of a film, in VASP, 9 runs (24 to 25 atoms): 660 to 5,600 s each on 32 vCPUs (AMD EPYC, Intel Xeon).", "r²SCAN relaxation of a film, in VASP, which ended unfinished, 3 runs (24 to 25 atoms): 3,035 to 10,195 s each on 32 vCPUs (AMD EPYC, Intel Xeon).", "r²SCAN bands of a film, in VASP, 2 runs (24 to 25 atoms): 4,336 to 23,239 s each on 32 vCPUs (AMD EPYC).", "r²SCAN single point of a bulk crystal, in VASP (8 atoms): 308 s on 16 vCPUs (AMD EPYC).", "PBEsol bands of a film, in VASP, 2 runs (24 to 25 atoms): 1,896 to 4,549 s each on 32 vCPUs (Intel Xeon).", "PBEsol single point of a film, in VASP, 3 runs (24 to 25 atoms): 480 to 2,364 s each on 32 vCPUs (Intel Xeon).", "PBEsol single point of a bulk crystal, in VASP (8 atoms): 90 s on 16 vCPUs (Intel Xeon).", "RPBE bands of a film, in VASP, 2 runs (24 to 25 atoms): 1,721 to 4,801 s each on 32 vCPUs (AMD EPYC, Intel Xeon).", "RPBE single point of a film, in VASP, 3 runs (24 to 25 atoms): 449 to 2,150 s each on 32 vCPUs (AMD EPYC, Intel Xeon).", "RPBE single point of a bulk crystal, in VASP (8 atoms): 104 s on 16 vCPUs (Intel Xeon).", "r²SCAN relaxation of a molecule, in VASP, 2 runs (2 atoms): 20 to 36 s each on 16 vCPUs (Intel Xeon).", "r²SCAN single point of a molecule, in VASP (2 atoms): 18 s on 16 vCPUs (AMD EPYC).", "PBEsol relaxation of a molecule, in VASP, 2 runs (2 atoms): 10 to 11 s each on 16 vCPUs (Intel Xeon).", "PBEsol single point of a molecule, in VASP (2 atoms): 6 s on 16 vCPUs (Intel Xeon).", "RPBE relaxation of a molecule, in VASP, 2 runs (2 atoms): 8 to 14 s each on 16 vCPUs (AMD EPYC).", "RPBE single point of a molecule, in VASP (2 atoms): 9 s on 16 vCPUs (AMD EPYC)."]}